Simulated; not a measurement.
{"formula": "C11H12O5", "space_group": "P1", "property": "relaxed structure and formation energy", "method": {"name": "r²SCAN+rVV10", "program": "dft", "known_error": "On molecular and organic crystals with hydrogen in our tests, none with a Hubbard U, it put 14 formation energies 0.1 eV per atom below their measured enthalpies, and made volumes 5% too small, on average. Its competing phases and elements may have used any of our builds. Put on one zero, their energies agreed within 0.13 meV per atom in nine of ten, but about one magnetic run in fifty ended in another state."}, "notes": ["The hull is built from a list of measured and predicted phases of these elements, in the same method. Most of those were relaxed by a learned potential and then loosely by DFT, which in a few left the potential's cell as it was.", "The formation energy leaves out zero-point energy, which matters with so much hydrogen.", "The cohesive energy is relative to free atoms, and not to free molecules.", "An organic compound can lie far above the hull and still keep, since its bonds change only over high barriers.", "A label such as C1 counts that element's sites, in the structure's order.", "The formation energy is relative to graphite, H₂ molecules and O₂ molecules.", "Our list of phases has no other structure of this formula, so none was compared.", "In a crystal of molecules, the gap in r²SCAN+rVV10 was typically 35 to 45% narrower than by G₀W₀ in our tests."], "structure": {"cell": {"a": 5.085, "b": 7.255, "c": 7.342, "alpha": 78.28, "beta": 70.9, "gamma": 68.31}, "sites": [["C", "1a", 0, 0, 0], ["C", "1a", 0.0664, 0.3402, 0.3728], ["C", "1a", 0.1317, 0.491, 0.4515], ["C", "1a", 0.2379, 0.067, 0.8514], ["C", "1a", 0.3446, 0.5865, 0.3088], ["C", "1a", 0.4171, 0.725, 0.3728], ["C", "1a", 0.4727, 0.5466, 0.115], ["C", "1a", 0.6096, 0.8208, 0.2495], ["C", "1a", 0.6675, 0.6401, 0.9897], ["C", "1a", 0.737, 0.778, 0.0568], ["C", "1a", 0.8421, 0.2589, 0.5173], ["H", "1a", 0.0824, 0.9307, 0.1267], ["H", "1a", 0.2145, 0.4214, 0.5778], ["H", "1a", 0.263, 0.2133, 0.3228], ["H", "1a", 0.3213, 0.7604, 0.5223], ["H", "1a", 0.4677, 0.2374, 0.8182], ["H", "1a", 0.418, 0.4433, 0.0578], ["H", "1a", 0.627, 0.0792, 0.5537], ["H", "1a", 0.6613, 0.9259, 0.3053], ["H", "1a", 0.7639, 0.6073, 0.84], ["H", "1a", 0.8097, 0.1327, 0.0448], ["H", "1a", 0.9243, 0.6081, 0.5072], ["H", "1a", 0.9824, 0.4048, 0.2463], ["O", "1a", 0.2995, 0.1965, 0.9175], ["O", "1a", 0.3603, 0.0077, 0.69], ["O", "1a", 0.7176, 0.3131, 0.6817], ["O", "1a", 0.7861, 0.1252, 0.4526], ["O", "1a", 0.927, 0.8666, 0.9255]], "relaxed_in": "r²SCAN+rVV10", "before_relaxation": {"source": "a measured one from the Crystallography Open Database", "space_group": "P1", "cell": {"a": 5.272, "b": 7.294, "c": 7.595, "alpha": 79.29, "beta": 70.25, "gamma": 71.24}, "sites": [["C", "1a", 0, 0, 0], ["C", "1a", 0.0511, 0.3446, 0.3703], ["C", "1a", 0.1278, 0.4919, 0.4363], ["C", "1a", 0.233, 0.0705, 0.8496], ["C", "1a", 0.3392, 0.5878, 0.3018], ["C", "1a", 0.4102, 0.7261, 0.362], ["C", "1a", 0.4647, 0.5471, 0.1158], ["C", "1a", 0.6042, 0.821, 0.244], ["C", "1a", 0.6604, 0.6384, 0.9934], ["C", "1a", 0.7322, 0.7753, 0.0573], ["C", "1a", 0.8313, 0.2662, 0.513], ["H", "1a", 0.0623, 0.9383, 0.1086], ["H", "1a", 0.1972, 0.4309, 0.5423], ["H", "1a", 0.218, 0.2378, 0.3298], ["H", "1a", 0.3256, 0.757, 0.4858], ["H", "1a", 0.3923, 0.2549, 0.8187], ["H", "1a", 0.4168, 0.4562, 0.0715], ["H", "1a", 0.6205, 0.1179, 0.5183], ["H", "1a", 0.6483, 0.9137, 0.2884], ["H", "1a", 0.7426, 0.6078, 0.8693], ["H", "1a", 0.8363, 0.1092, 0.0394], ["H", "1a", 0.9568, 0.5935, 0.4834], ["H", "1a", 0.9862, 0.4022, 0.2619], ["O", "1a", 0.2991, 0.1988, 0.9084], ["O", "1a", 0.3497, 0.0107, 0.6911], ["O", "1a", 0.7186, 0.3212, 0.6675], ["O", "1a", 0.7734, 0.1312, 0.4516], ["O", "1a", 0.9291, 0.8631, 0.9238]]}}, "values": {"formation_energy_eV_per_atom": -0.423, "energy_above_hull_meV_per_atom": 171, "cohesive_energy_eV_per_atom": 4.96, "band_gap_eV": 3.72, "gap_is_direct": false, "least_direct_gap_eV": 3.74, "density_g_per_cm3": 1.57, "volume_Å3_per_atom": 8.46, "magnetic_order": "none", "dimensions_of_bonding": 0, "is_polar": true, "nearest_neighbours_Å": {"H–O": 1.01, "C–H": 1.08, "C–O": 1.23, "C–C": 1.39}, "neighbours": {"C1": "2 H at 1.10 Å (107° apart), 1 O at 1.41 Å and 1 C at 1.50 Å (O–C–C 111°)", "C2 and C3": "2 H at 1.09 to 1.10 Å (105° apart) and 2 C at 1.49 to 1.51 Å (C–C–C 113 to 115°)", "C4 and C11": "2 O at 1.23 to 1.31 Å (123 to 124° apart) and 1 C at 1.49 to 1.50 Å", "C5": "3 C (1 at 1.39, 1 at 1.40 and 1 at 1.51 Å)", "C6, C7, C8 and C9": "1 H at 1.08 to 1.09 Å and 2 C at 1.39 to 1.40 Å (C–C–C 120 to 122°)", "C10": "1 O at 1.37 Å and 2 C at 1.39 and 1.40 Å", "H1, H2, H3, H4, H6, H8, H9, H10, H11 and H12": "1 C at 1.08 to 1.10 Å", "H5 and H7": "1 O at 1.01 to 1.02 Å, facing 1 O at 1.54 to 1.59 Å (O–H···O 172 to 175°)", "O1 and O4": "1 H at 1.01 to 1.02 Å and 1 C at 1.31 Å", "O2 and O3": "1 C at 1.23 Å", "O5": "2 C at 1.37 and 1.41 Å (115° apart)"}, "lowest_mixture_of_other_formulas": [{"formula": "H2O", "space_group": "R-3", "share_of_atoms": 0.536, "formation_energy_eV_per_atom": -1.067, "structure_is_from": "the Materials Project"}, {"formula": "C", "share_of_atoms": 0.375}, {"formula": "CH4", "space_group": "I-43m", "share_of_atoms": 0.089, "formation_energy_eV_per_atom": -0.258, "structure_is_from": "the Materials Project"}], "energy_above_that_mixture_meV_per_atom": 171}, "measured": ["Measured at 291 K: a = 5.272 Å, b = 7.294 Å, c = 7.595 Å, α = 79.29°, β = 70.25° and γ = 71.24° (Tan et al., Zeitschrift für Kristallographie - New Crystal Structures 222, 137, 2007; COD 8102103). The relaxed volume is 8.7% smaller. In the measured cell, the relaxed fractional coordinates put every atom but H within 0.09 Å of its measured place, and every H within 0.34 Å. A measured place of H is often rough, above all where it was found with X-rays, which hardly see H and put it too near the atom that it is bonded to.", "Measured: volume 9.26 Å³/atom (291 K, diffraction)."], "notes_on_the_results": {"notes": ["DFT reaches this structure both by itself and after a learned potential has taken the relaxation's first steps. No distortion of lower symmetry was looked for, except any that an order of spins or orbitals brings, so the crystal may be unstable against one.", "Its volume ends 9% smaller than in the measured structure from which it began. The calculation leaves out thermal and zero-point expansion.", "The strongest bonds, judged by their lengths, form separate C₁₁H₁₂O₅ groups, and the shortest contact between those is H–O at 1.54 Å. Between atoms other than H it is O–O at 2.56 Å.", "No moments survive from a start with parallel spins.", "The band gap is indirect, from the zone-boundary point k = (0.5, 0.5, 0.5) to the zone-boundary point k = (0.5, 0.5, 0). The least direct gap lies at the zone-boundary point k = (0.5, 0.5, 0). Here k is in the reciprocal axes of the conventional cell."]}, "run_times": {"relaxation_and_ground_state": ["The learned potential PET-MAD, first guess at the structure, which DFT may not use (28 atoms): 20 s on 4 vCPUs (Intel Xeon).", "r²SCAN+rVV10 single point, 2 runs (28 atoms, 45 k-points, spin-polarised): 8 to 13 s each on 16 vCPUs (AMD EPYC).", "r²SCAN+rVV10 relaxation, 5 runs (28 atoms): from 7 s (36 k-points, 2 steps) to 20 s (200 k-points, 2 steps) on 16 vCPUs (AMD EPYC), summing to 74 s.", "r²SCAN+rVV10 single point with band energies, 2 runs (28 atoms, 60 k-points): 10 s (bands at 29 k-points) and 14 s (bands at 156 k-points) on 16 vCPUs (AMD EPYC).", "Together these used 33 vCPU-minutes."]}}